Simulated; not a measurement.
{"formula": "Y2Fe2RhIr2B4", "space_group": "Fmmm", "property": "optical response and colour of a metal", "method": {"name": "r²SCAN", "program": "dft", "known_error": "In our tests on 21 metals, its reflectance near 633 nm missed the measured one by 4 percentage points in the median, but by 19 to 28 in copper, TiN and AuAl₂, and in an earlier test by 38 in VN."}, "notes": ["The spectrum is that of independent particles, without local fields or spin–orbit coupling. The free electrons' damping isn't calculated, but taken as 0.1 eV. The transitions between bands are smeared by 0.1 eV, and their lifetimes, which would smooth peaks and dips, are left out.", "A reflectance is a flat surface's at normal incidence, and the colour is that of its mirror reflection in daylight. They and ε are means over polarisations. The film is free-standing and has that mean ε, and the sunlight is AM1.5G. The sphere is far smaller than the wavelength, and a value for a range is a mean over photon energy.", "The lowest plasmon is taken as the first energy at which ε₁ rises through zero with an ε₂ under 2, or under 5 if that zero is sharp. The strongest peak of energy loss can lie far higher. Over 8 eV ε₁ often grazes zero, so the plasmon can be many eV wide, and another zero could have counted. Its energy hasn't been tested against measurement.", "The remaining notes are on the crystal's structure and ground state.", "r²SCAN puts the magnetic metals Cr, Fe and Co too low in energy beside many of their compounds, so one that has been made can seem unstable, most of all where that element is among its competing phases."], "values": {"unscreened_plasma_energy_of_free_electrons_eV": 3.16, "least_unscreened_plasma_energy_over_polarisations_eV": 2.95, "polarisation_of_plasmon_and_onset": "along c", "lowest_plasmon_eV": 17.97, "interband_onset_eV": null, "reflectance_percent": {"450 nm": 44, "550 nm": 49, "633 nm": 51, "650 nm": 51}, "permittivity_at_633_nm": {"ε1": 3.5, "ε2": 18}, "interband_ε2": {"0.5 eV": 45, "0.75 eV": 30, "1 eV": 22, "1.25 eV": 24, "1.5 eV": 24, "2 eV": 17, "3 eV": 13, "5 eV": 8.9}, "colour_CIELAB": {"L*": 75, "a*": 0, "b*": 5, "C*": 5}, "sunlight_absorbed_by_an_opaque_piece_percent": 48, "daylight_through_a_10_nm_film_percent": 27, "width_of_hyperbolic_range_eV": 0.0, "absorption_of_a_small_sphere_in_water_um2_per_um3": {"400 to 700 nm": 15, "700 to 1350 nm": 5.3}, "mean_interband_ε2_from_800_to_2500_nm": 28}, "structure": {"cell": {"a": 5.338, "b": 9.491, "c": 11.033}, "sites": [["Y", "8i", 0, 0, 0.3545], ["Fe", "8f", 0.25, 0.25, 0.25], ["Rh", "4a", 0, 0, 0], ["Ir", "8e", 0.25, 0.25, 0], ["B", "16m", 0, 0.1643, 0.1404]], "relaxed_in": "r²SCAN", "starting_structure": "a calculated one from the Open Quantum Materials Database"}, "ground_state": {"method": "r²SCAN", "program": "dft", "energy_above_hull_meV_per_atom": 90, "magnetic_order": "none"}, "notes_on_the_results": {"notes": ["The free electrons' plasma energy is 3.16 eV (2.9 along a, 3.0 along b and 3.5 along c). The plasmon is given for light polarised along c, where the crystal conducts best. That polarisation's ε₁ first rises through zero at 0.83 eV, but with an ε₂ of 23 that is too damped to count as a plasmon. The lowest zero that is sharp, or has little loss, is the plasmon at 17.97 eV.", "Up to 8 eV, the mean ε₂ of the transitions between bands has a local peak of 8.9 at 5.2 eV. For light polarised along c, the ε₂ of the transitions between bands is already over 1 at 0.3 eV, the lowest energy that is looked at, so no onset is given. A clear window, in which it stays under 1 just above the plasmon, is looked for only where the plasmon lies under 5 eV.", "At 633 nm, by axis, ε is 3.3 + 21i along a, −3.9 + 17i along b and 11 + 15i along c. Depending on the polarisation, it reflects 52% along a, 56% along b and 43% along c, a contrast of 13 points.", "Between 0.5 and 5 eV, a small sphere of it in water absorbs with its most prominent peak at 4.56 eV, where its cross-section for each volume is 45 μm² per μm³ and ε is 0.31 + 8.4i for the polarisation that absorbs most. The sphere's plasmon needs ε₁ near −3.5 and a small ε₂.", "From 2.63 eV to 3.99 eV, ε₁ is negative for one polarisation and positive for another, and that is the widest of several such stretches. But to count as hyperbolic it has to be larger in size than ε₂ in both, and no such range is 0.05 eV wide. Within that stretch it comes nearest at 3.48 eV, where ε is 3.5 + 14i along a, 5.0 + 10i along b and −2.0 + 11i along c."]}, "run_times": {"this_property": ["r²SCAN single point with independent-particle optics (11 atoms, 8×8×8 k-mesh, 140 bands, k·p interpolation between the k-points): 99 s on 4 vCPUs (AMD EPYC)."]}}